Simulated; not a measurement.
{"material": "amorphous Ta₅₂Ti₂₁Ge₂₀Hf₇ oxide", "nominal_atomic_percent": {"Ge": 6.13, "Hf": 2.15, "O": 69.33, "Ta": 15.95, "Ti": 6.44}, "how_its_cells_were_made": "The learned potential PET-MAD-S 1.6 cooled 6 melts of about 100 atoms (starting temperature 4000 to 4400 K) at 89 to 97 K/ps, with its pressure corrected to DFT's, to 45% of their starting temperature, and then to 300 K in a few ps. VASP, in r²SCAN+rVV10 without spin, then relaxed each glass's atoms and volume at 0 K. Springs kept the hot anions from pairing. So fast a quench leaves more disorder than a real glass has, and the composition may really crystallise or unmix.", "cell": "Number 2 of 5. One cell's values scatter about the glass's.", "atoms_in_the_cell": {"Ge": 6, "Hf": 2, "O": 68, "Ta": 16, "Ti": 6}, "structure": {"method": "A learned potential's quench, last relaxed in r²SCAN+rVV10 by our DFT code.", "cubic_cell_side_angstrom": 10.836, "positions_angstrom": {"Ge": [[8.28, 8.06, 4.62], [0.13, 3.89, 5.25], [6.1, 9.92, 5.32], [1.86, 4.5, 0.82], [6.5, 6.9, 0.74], [9.23, 6.26, 0.11]], "Hf": [[4.46, 3.71, 9.45], [4.11, 1.87, 6.64]], "O": [[8.73, 5.73, 7.46], [1.9, 3.97, 5.08], [7.13, 2.93, 6.15], [9.24, 10.18, 1.45], [9.95, 4.16, 3.88], [8.9, 10.39, 9.72], [6.86, 3.83, 3.38], [4.93, 9.28, 9.42], [7.16, 10.7, 6.77], [6.18, 4.58, 8.67], [3.63, 8.44, 1.95], [0.2, 5.26, 6.32], [5.07, 6.6, 10.64], [3.17, 5.86, 6.04], [5.84, 3.38, 0.13], [8.97, 3.73, 1.71], [4.7, 9.23, 6.28], [2.74, 7.91, 10.51], [6.43, 7.99, 5.03], [7.74, 9.81, 4.31], [4.25, 6.92, 4.2], [8.21, 1.36, 4.69], [9.13, 6.26, 1.83], [6.32, 5.38, 6.01], [8.74, 8.13, 6.31], [7.65, 0.97, 2.28], [5.12, 2.21, 2.65], [6.59, 5.48, 1.79], [1.0, 9.57, 10.16], [1.13, 10.28, 7.36], [0.6, 3.26, 0.4], [6.3, 0.52, 10.54], [0.17, 1.31, 9.33], [6.46, 8.18, 1.89], [2.7, 8.19, 7.99], [8.75, 2.88, 8.03], [3.52, 10.69, 0.33], [9.79, 0.32, 7.16], [10.78, 10.56, 4.57], [3.28, 5.54, 8.84], [10.33, 1.51, 2.79], [10.29, 7.64, 10.8], [1.26, 5.88, 10.83], [5.17, 9.89, 3.74], [0.34, 7.72, 5.62], [3.66, 0.18, 7.91], [5.33, 1.97, 8.33], [3.55, 2.02, 10.05], [10.56, 2.34, 5.91], [1.22, 9.5, 2.28], [3.57, 4.25, 0.53], [4.01, 4.79, 2.94], [9.55, 4.83, 10.01], [7.72, 6.9, 10.34], [5.44, 0.82, 5.36], [8.92, 2.07, 10.67], [2.42, 1.01, 5.84], [2.28, 9.27, 5.0], [4.76, 3.16, 5.18], [0.78, 3.74, 8.38], [0.88, 6.35, 8.25], [5.24, 7.07, 7.69], [10.45, 8.36, 8.36], [9.7, 8.62, 3.56], [3.26, 3.41, 7.6], [8.33, 6.33, 4.27], [1.44, 4.4, 2.53], [1.61, 6.9, 3.49]], "Ta": [[10.21, 3.1, 9.46], [9.13, 0.0, 3.19], [0.82, 8.64, 3.92], [1.0, 7.51, 9.77], [10.58, 10.38, 8.93], [4.29, 7.59, 9.22], [8.06, 0.56, 0.39], [2.91, 9.6, 6.78], [4.59, 0.53, 9.65], [7.39, 4.45, 7.35], [2.09, 4.94, 7.46], [10.13, 7.05, 6.98], [6.14, 2.31, 4.28], [5.32, 3.9, 1.81], [2.73, 5.51, 4.07], [8.28, 1.31, 6.58]], "Ti": [[8.33, 5.07, 2.95], [5.21, 6.75, 5.91], [2.49, 9.39, 0.91], [10.53, 3.19, 2.2], [0.62, 0.67, 5.97], [5.0, 8.3, 3.07]]}}, "density": {"method": "The volume that VASP's r²SCAN+rVV10 gave after the learned potential's quench.", "known_error": "It was 4% from the measured density (root mean square) in 45 oxide glasses and dense films.", "g_per_cm3": 6.61}, "thermal_conductivity": {"method": "Calculated by the harmonic theory of Allen and Feldman, in r²SCAN+rVV10 without spin, by our plane-wave PAW DFT code. That relaxed the cell's atoms again at its volume, to 0.003 eV/Å, and found its force constants by perturbation theory, at 500 eV and Γ. They were interpolated to 4×4×4 wavevectors, with the long-ranged forces of the Born charges. A mode's diffusivity sums its couplings to the others by the heat flux, and we gave that sum's delta function a Gaussian's standard deviation of 1.2 meV, which is four spacings of the lower half of the modes. The modes have Bose–Einstein statistics, and the structure is frozen at every temperature. Anharmonicity, the long free paths of sound waves, any electrons' heat and a film's interfaces are left out.", "known_error": "It usually reads low, and it failed its check on films. For about 55 bulk oxide glasses at room temperature, it gave a median 0.8 of the measured value, and 0.65 to 1.1 for eight in ten. About a quarter of those were measured as diffusivities, which we multiplied by our own heat capacities. For 19 oxide and nitride films the median was 0.8 too, but that range was 0.5 to 1.6, and it predicted the changes between one laboratory's films no better than assuming none. In–Zn and In–Ga–Zn oxides read 0.45 to 0.75, and no oxide of Hf or Zr could be checked. Other temperatures are nearly unchecked, and the cold values can be much lower still, as Si₃N₄'s was at 100 K.", "at_300_k_w_per_m_k": 0.772, "along_x_y_and_z_at_300_k_w_per_m_k": [0.77, 0.779, 0.767], "by_temperature_w_per_m_k": {"100 K": 0.388, "150 K": 0.532, "200 K": 0.636, "250 K": 0.714, "300 K": 0.772, "400 K": 0.849, "500 K": 0.895, "600 K": 0.924}}, "dielectric_response": {"method": "Perturbation theory in r²SCAN+rVV10 by our DFT code, on a shifted 2×2×2 mesh, with the ions' part from the harmonic modes at Γ. One soft mode can dominate that part in a cell.", "known_error": "These weren't themselves checked against measurements. In 356 oxide cells both constants were a median 2% above those of a method in VASP, whose static constant erred by about 25% against measured oxides. That one was 1.6 to 1.8 times too high for five of nine films with much La or Zr, and only 0.4 to 0.6 of the four highest measured constants, those of Nb₂O₅, SrTa₂O₆, LaLuO₃ and a bismuth borate.", "electronic_dielectric_constant": 4.32, "static_dielectric_constant": 18.4, "mean_born_charges_e": {"Ge": 4.02, "Hf": 5.29, "O": -2.39, "Ta": 6.25, "Ti": 4.64}}, "notes_on_the_results": {"remarks": ["One melt gave no relaxation. The relaxation stalled."]}, "run_times": ["r²SCAN+rVV10 relaxation, perturbation theory with a field and Allen–Feldman sums in our DFT code (98 atoms): 581 s on 16 vCPUs (AMD EPYC)."]}